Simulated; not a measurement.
{"formula": "Rh2TaSn", "space_group": "I4/mmm", "property": "a calculation that gave no result", "of": {"calculation": "the spins' linear response", "settings": {"transition": "Curie", "functional": "r2SCAN"}}, "method": {"name": "the spins' linear response, for the crystal as relaxed in r²SCAN", "program": "dft"}, "caution": "The crystal's structure or ground state is in some doubt; see the notes after the results.", "structure": {"cell": {"a": 4.117, "c": 7.584}, "sites": [["Rh", "4d", 0, 0.5, 0.25], ["Ta", "2a", 0, 0, 0], ["Sn", "2b", 0, 0, 0.5]], "relaxed_in": "r²SCAN", "starting_structure": "a calculated one from the Alexandria database"}, "ground_state": {"method": "r²SCAN", "program": "dft", "energy_above_hull_meV_per_atom": 80, "magnetic_order": "ferromagnetic", "kind_of_order_is_decided_in_this_method": false}, "notes_on_the_results": {"notes": ["The calculation in r²SCAN gave no ordering temperature. In this calculation the moments die, so there is nothing to couple.", "The remaining notes are on the crystal's structure and ground state.", "The magnetic order is undecided, since the lowest states are too close to rank with confidence. DFT often gives a metal weak moments that the real one lacks, so this one's may not be real."]}, "run_times": {"this_calculation": ["r²SCAN single point (4 atoms, 245 k-points, spin-polarised, light settings): 7 s on 4 vCPUs (AMD EPYC)."]}}